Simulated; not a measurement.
{"formula": "Pr2Pd2In", "space_group": "P4/mbm", "property": "pair of antisites", "of": {"defect": "In and Pd on each other's sites", "charge": 0}, "method": {"name": "r²SCAN supercell, relaxed in a fixed cell", "program": "our DFT code", "known_error": "It wasn't checked against measurement; in our tests larger cells changed it by up to 0.52 eV, and may change it by more where the two atoms aren't neighbours or leave their sites."}, "notes": ["Two nearby atoms of unlike elements, from among In, Pd and Pr, were exchanged in a supercell of 60 atoms that repeats every 11.1 Å, and all atoms were relaxed in the fixed cell.", "The remaining notes are on the crystal's structure and ground state.", "Pr is calculated as trivalent, with its 4f electrons held in the core, so their moment and levels are left out. Its PAW file is pslibrary's, regenerated with an added f projector that was set by agreement with VASP."], "structure": {"cell": {"a": 7.858, "c": 3.92}, "sites": [["Pr", "4g", 0.1766, 0.6766, 0], ["Pd", "4h", 0.3738, 0.8738, 0.5], ["In", "2b", 0, 0, 0.5]], "relaxed_in": "r²SCAN", "starting_structure": "a calculated one from the Materials Project"}, "values": {"energy_to_exchange_two_nearby_atoms_eV": 1.45}, "ground_state": {"method": "r²SCAN", "program": "our DFT code", "energy_above_hull_meV_per_atom": 0, "magnetic_order_without_4f_moments": "none"}, "notes_on_the_results": {"notes": ["The cheapest pair that stays exchanged is In–Pd (3.10 Å), whose exchange takes 1.45 eV.", "The mean distance to the atoms that were nearest to each site goes from 3.10 to 3.09 Å with Pd on In's site (1 In and 3 Pd, which end at 2.92 to 3.17 Å) and from 3.04 to 3.10 Å with In on Pd's site (6 Pr, 2 Pd and 1 In, which end at 2.76 to 3.26 Å). Those atoms are each site's nearest before the swap, and needn't be so afterwards.", "A learned potential (PET-OMat) gave DFT its first guesses, and found no other low minimum by pushing the atoms around this pair, leaving aside any in which it goes back. Also relaxed: In–Pr (3.50 Å), 0.38 eV higher. That comparison is only on the relaxation's coarser k-points. Pd–Pr (3.11 Å) doesn't count, since on relaxing one of the two atoms goes back to its own site. A further pair was relaxed only with that potential, which puts Pd–Pr (2.94 Å) higher, though it can misrank them."]}, "run_times": {"this_property": ["The learned potential PET-OMat, relaxations of a supercell with an antisite pair (60 atoms, 4 defect positions): 43 s on 16 vCPUs (AMD EPYC).", "Our DFT code, r²SCAN relaxation in a fixed cell, 4 runs (60 atoms, 3×3×3 k-mesh): from 61 s to 4.0 min (both of those: 4 steps) on 16 vCPUs, summing to 10 min.", "Our DFT code, r²SCAN single point, 7 runs (60 atoms): from 83 s to 3.4 min (both of those: 3×3×3 k-mesh, spin-polarised) on 16 vCPUs (AMD EPYC), summing to 16 min.", "Our DFT code, r²SCAN single point, 2 runs (10 atoms): 6 s (162 k-points) and 11 s (576 k-points) on 4 vCPUs (AMD EPYC).", "Together these used 7.1 vCPU-hours.", "Its runs, timed or not, include those on the perfect crystal."]}}